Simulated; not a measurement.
{"film": "amorphous Ga–Zn oxide (Ga:Zn = 1:1)", "defect": "an oxygen vacancy", "method": "Plane-wave PAW DFT in VASP 6.6.1, with the potentials In_d, Ga_d_GW, Zn, O and H, at 450 eV, in a periodic amorphous cell of about 72 metal atoms, made self-consistent at the one k-point (¼, ¼, ¼). Each run begins with a rough one in PBEsol, which in a charged cell gives a BRMIX warning, as it starts from neutral atoms. Every run is a single point at a structure that r²SCAN relaxed in our DFT code, in a cell that a learned potential had quenched. A defect's structure is a minimum from a search about one site. It needn't be the lowest there, nor its charge the stable one. The cell has one defect for about 100 O, and a uniform background cancels any charge. Its O are matched to the perfect film's by the least movement, which also names any vacant site, and a distance from the defect is from the nearest of that site and its H. The O K edge is the absorption of X-rays by one O's 1s electron, in the dipole approximation, as the mean of three polarisations. The cell is made self-consistent, without spin, with a whole 1s electron or half of one taken from that O and from the cell, in the meta-GGA r²SCAN or LAK. With that density held, the empty levels are found at four special k-points. A line's energy is its level, plus the cost in total energy of the whole hole in the same functional, plus one constant for each method, which puts crystalline ZnO's highest peak at 537.6 eV, the median of seven published spectra, which span 1.1 eV. Lines are Gaussians, 1 eV wide at half height, and there are no vibrations or excitations of a second electron. Everything is for 528 to 548 eV. The edge is where the cross-section first reaches 0.25 Mb, the mean energy is weighted by it, and a peak is a maximum that stands out by 3% of the highest. An initial-state shift is the depth of r²SCAN's 1s level with no hole, less the mean in the perfect cell. For that, the levels of the half of the atoms that lie furthest from the defect are aligned with the perfect cell's. The O is the hydroxyl's, or at a vacancy the one within 4 Å whose level the vacancy changes most, up or down. It's compared with the O at the same site of the perfect film. A film's spectrum would be the mean over all its O. In, Ga and Zn count as bonded to O within 2.65, 2.35 and 2.5 Å, and to H within 2.45, 2.2 and 2.25, and H to O within 1.3.", "film's_making": "The film is modelled by 8 cubic, periodic and stoichiometric cells of 162 atoms, with no surface and no hydrogen of their own. A learned potential cooled each from a melt, at 10 K/ps from 1,900 to 700 K, at no pressure. r²SCAN relaxed the cells to zero pressure, though a cube keeps a shear stress of about 1 GPa, and aged them: it put a vacancy (neutral, and +2) or a proton at each O, or a hydride beside each metal atom, relaxed, undid that and relaxed again, and kept any form that was over 0.04 eV lower with no O–O or metal–metal bond. A wider search can still find lower ones. A sputtered or ALD film isn't made so, and its structure may differ.", "known_errors": "At three sites in r²SCAN with a whole hole, a 3×3×3 mesh in place of the four k-points changed the cross-section by 1% on average, and moved the edge and peaks by at most 0.1 eV, though a faint peak can come or go. No larger cell was tried, and no second code has repeated a spectrum.", "lab_check": "Six measured peaks of crystalline β-Ga₂O₃, In₂O₃ and Mg(OH)₂ were compared with our nearest ones. On the scale that we had fixed beforehand, from the highest peaks of ZnO and MgO, r²SCAN's with a whole hole were 1.0 eV off on average, or 30% of the peaks' spacing, which misses our bar of 15%. That matched different peaks of MgO, so after seeing the spectra we set the scale here on ZnO alone. On it the miss is 0.5 eV (15%) with a whole hole in either functional, which is no fresh test. Half a hole does as well on the oxides, but gives no separate first peak in the hydroxide. The heights weren't checked, and we found no measured spectrum of a film like these or of a defect.", "series": "O K edges: oxygen vacancies in amorphous Ga–Zn oxide (Ga:Zn = 1:1)", "cell": {"name": "cell 6, site 107", "atoms_with_no_defect": "Ga36 Zn36 O90", "side_Å": 12.66, "film's_density_g/cm³": 5.17}, "charge": "0", "metals_about_the_vacant_site_in_the_perfect_film": "Ga2Zn", "atoms_within_4_Å_of_the_defect_or_described_below,_by_their_numbers_in_this_cell,_xyz_in_Å": "the vacant site: 0.00 0.00 0.00; Ga 17: -0.71 -1.16 -0.08; Zn 53: 1.60 -0.92 -0.27; Ga 4: -0.87 1.59 0.80; O 84: -1.91 0.05 0.76; O 103: 1.08 1.84 0.62; O 81: -1.48 -1.41 -1.81; O 119: 0.17 -0.80 2.96; O 75: 2.91 0.13 -1.12; O 146: -0.76 -3.01 0.45; O 80: -1.12 3.05 -0.34; Ga 1: -0.08 -1.44 -2.98; O 160: 1.47 -2.01 -2.22; Ga 26: 1.74 2.76 -0.89; O 130: 2.26 -2.35 1.10; O 100: -1.36 2.09 2.49; Ga 30: 2.24 1.74 2.11; Ga 23: 1.85 -1.39 2.70; O 151: 2.93 0.07 2.35; O 98: -2.12 1.56 -2.81; O 153: 0.98 2.70 -2.59; Zn 58: -0.64 0.86 3.82; Zn 64: -3.27 0.12 2.30", "O": "atom 84", "is": "the most changed O within 4 Å", "neighbours_(and_how_many_O_each_metal_has)": "Ga at 1.87 Å (4 O), Ga at 1.90 Å (3 O), Zn at 2.05 Å (4 O)", "from_the_defect_Å": 2.06, "in_the_perfect_film": "Ga at 1.82 Å (4 O), Ga at 1.93 Å (5 O), Zn at 1.97 Å (4 O)", "moved_from_there_Å": 0.99, "initial-state_shift_in_r²SCAN_eV": -0.14, "of_which_the_change_from_the_perfect_film_eV": 0.39, "absorption_in_the_perfect_film": {"cross-section_in_Mb_at_every_0.5_eV_from_528_eV": {"r²SCAN, whole hole": "0.00 0.00 0.00 0.00 0.00 0.00 0.02 0.06 0.15 0.33 0.58 0.83 0.98 0.96 0.81 0.76 0.84 0.86 0.77 0.73 0.77 0.83 0.78 0.65 0.58 0.54 0.50 0.47 0.47 0.50 0.52 0.49 0.46 0.41 0.37 0.35 0.34 0.34 0.38 0.39 0.39", "r²SCAN, half a hole": "0.00 0.00 0.00 0.00 0.00 0.01 0.04 0.09 0.17 0.29 0.46 0.66 0.87 0.98 0.86 0.78 0.86 0.90 0.89 0.93 0.99 1.00 0.85 0.78 0.77 0.74 0.67 0.62 0.61 0.65 0.67 0.64 0.56 0.50 0.46 0.42 0.40 0.42 0.44 0.44 0.47", "LAK, whole hole": "0.00 0.00 0.00 0.00 0.00 0.00 0.02 0.07 0.17 0.35 0.58 0.81 0.94 0.93 0.81 0.79 0.85 0.82 0.71 0.69 0.73 0.79 0.75 0.62 0.56 0.51 0.48 0.46 0.46 0.48 0.50 0.48 0.45 0.41 0.37 0.34 0.33 0.35 0.39 0.39 0.39"}, "peaks_in_eV_(and_Mb)": {"r²SCAN, whole hole": "534.2 (1.00), 536.3 (0.87), 538.6 (0.83), 543.0 (0.52)", "r²SCAN, half a hole": "534.5 (0.98), 538.2 (1.02), 542.9 (0.67)", "LAK, whole hole": "534.2 (0.96), 536.1 (0.86), 538.6 (0.80), 543.0 (0.50)"}, "edge_eV": {"r²SCAN, whole hole": 532.3, "r²SCAN, half a hole": 532.37, "LAK, whole hole": 532.25}, "mean_energy_eV": {"r²SCAN, whole hole": 538.89, "r²SCAN, half a hole": 539.3, "LAK, whole hole": 538.89}}, "absorption_with_the_defect": {"cross-section_in_Mb_at_every_0.5_eV_from_528_eV": {"r²SCAN, whole hole": "0.00 0.00 0.00 0.00 0.00 0.01 0.05 0.19 0.42 0.53 0.58 0.69 0.93 1.17 1.17 1.03 0.91 0.88 0.77 0.66 0.61 0.56 0.50 0.42 0.38 0.37 0.38 0.37 0.34 0.32 0.32 0.34 0.37 0.39 0.41 0.40 0.39 0.44 0.49 0.49 0.46", "r²SCAN, half a hole": "0.00 0.00 0.00 0.00 0.01 0.03 0.09 0.21 0.37 0.51 0.60 0.67 0.84 1.04 1.19 1.21 1.22 1.18 1.01 0.90 0.87 0.76 0.61 0.53 0.48 0.48 0.48 0.44 0.40 0.38 0.39 0.40 0.43 0.47 0.46 0.43 0.45 0.51 0.52 0.51 0.54", "LAK, whole hole": "0.00 0.00 0.00 0.00 0.00 0.01 0.06 0.22 0.42 0.51 0.56 0.69 0.93 1.17 1.16 1.01 0.88 0.84 0.73 0.63 0.59 0.55 0.48 0.40 0.37 0.35 0.36 0.34 0.31 0.30 0.30 0.33 0.36 0.38 0.40 0.40 0.39 0.44 0.49 0.48 0.46"}, "peaks_in_eV_(and_Mb)": {"r²SCAN, whole hole": "534.7 (1.20)", "r²SCAN, half a hole": "536.1 (1.23), 544.7 (0.47)", "LAK, whole hole": "534.7 (1.20), 547.1 (0.50)"}, "edge_eV": {"r²SCAN, whole hole": 531.64, "r²SCAN, half a hole": 531.65, "LAK, whole hole": 531.57}, "mean_energy_eV": {"r²SCAN, whole hole": 538.52, "r²SCAN, half a hole": 538.67, "LAK, whole hole": 538.49}}, "change_from_the_perfect_film_eV": {"edge": {"r²SCAN, whole hole": -0.66, "r²SCAN, half a hole": -0.72, "LAK, whole hole": -0.68}, "mean energy": {"r²SCAN, whole hole": -0.37, "r²SCAN, half a hole": -0.62, "LAK, whole hole": -0.4}}, "run_times": ["r²SCAN ground state, with core levels and field gradients, in VASP, 2 runs (161 to 162 atoms): 529 to 662 s each on 16 vCPUs (AMD EPYC).", "r²SCAN single point with a core hole, and its absorption at that density, in VASP, 2 runs (161 to 162 atoms): 1,644 to 1,902 s each on 16 vCPUs (AMD EPYC, Intel Xeon).", "r²SCAN single point with half a core hole, and its absorption at that density, in VASP, 2 runs (161 to 162 atoms): 1,928 to 1,981 s each on 16 vCPUs (AMD EPYC).", "LAK single point with a core hole, and its absorption at that density, in VASP, 2 runs (161 to 162 atoms): 1,752 to 1,848 s each on 16 vCPUs (AMD EPYC, Intel Xeon).", "LAK ground state, with core levels and field gradients, in VASP, 2 runs (161 to 162 atoms): 487 to 1,012 s each on 16 vCPUs (AMD EPYC, Intel Xeon)."]}